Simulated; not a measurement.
{"formula": "Cu2MgAsSe4", "space_group": "I-42m", "property": "plasma frequency and Fermi velocity", "method": {"name": "r²SCAN", "program": "The DFT code and BoltzTraP2 26.3.1", "known_error": "In our tests on 28 metals, its plasma frequencies missed the measured ones by 13% in the median and were mostly too high, most of all in the magnets Fe and FeSn, at 1.7 and 2.6 times the measured."}, "notes": ["BoltzTraP2 interpolated the bands from 105 irreducible k-points. The sums over the Fermi surface are at 300 K, without spin–orbit coupling. The plasma frequency is Drude's, unscreened. All electrons are taken to have one mean free path λ, which isn't calculated. Correlations that make electrons heavier are left out."], "values": {"plasma_frequency_eV": 1.77, "rms_fermi_velocity_1e5_m_per_s": 2.62, "resistivity_times_mean_free_path_1e-16_ohm_m2": 42.8, "lowest_plasma_frequency_eV": 1.55, "highest_plasma_frequency_eV": 1.87, "resistivity_times_mean_free_path_along_best_axis_1e-16_ohm_m2": 37.1, "resistivity_times_mean_free_path_along_worst_axis_1e-16_ohm_m2": 61.4}, "structure": {"cell": {"a": 5.756, "c": 11.331}, "sites": [["Cu", "4d", 0, 0.5, 0.25], ["Mg", "2a", 0, 0, 0], ["As", "2b", 0, 0, 0.5], ["Se", "8i", 0.2455, 0.2455, 0.3628]], "relaxed_in": "r²SCAN", "starting_structure": "a calculated one from the Alexandria database"}, "ground_state": {"method": "r²SCAN", "program": "dft", "energy_above_hull_meV_per_atom": 86, "magnetic_order": "none"}, "notes_on_the_results": {"notes": ["The plasma frequency is 1.87 eV in the ab plane and 1.55 along c, with a root mean square of 1.77. On their own k-mesh, these sums have 0.41 states per eV and atom at the Fermi level.", "The resistivity times λ is 37.1 × 10⁻¹⁶ Ω m² in the ab plane and 61.4 along c, with a harmonic mean of 42.8."]}, "run_times": {"this_property": ["r²SCAN single point with band energies, 2 runs (8 atoms, 245 k-points): 19 s (bands at 46 k-points) and 36 s (bands at 105 k-points) on 4 vCPUs (AMD EPYC).", "r²SCAN single point with band energies (8 atoms, 245 k-points, bands at 320 k-points): 29 s on 16 vCPUs (AMD EPYC).", "BoltzTraP2, band interpolation and Boltzmann transport, 2 runs (8 atoms, 3 bands): 3 s (46 irreducible k-points) and 3 s (105 irreducible k-points) on 4 vCPUs (AMD EPYC).", "Together these used 12 vCPU-minutes."]}}